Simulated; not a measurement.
{"material": "amorphous Sr₀.₈Nb₀.₂O₁.₃ on 4H-SiC", "family": "amorphous insulators on GaN and silicon carbide", "design": {"channel": "4H-SiC", "host": "Sr", "guest": "Nb", "share": 0.2, "nitrogen": 0}, "what": "one cell of amorphous Sr₀.₈Nb₀.₂O₁.₃", "formula": "Nb8Sr32O52", "method": "Quenched from the melt with the learned potential PET-MAD, which also gave the vibrations, and relaxed with its cell in r²SCAN (our DFT code). The gap with vibrations is from one snapshot, so its difference from the gap at rest is noisy. A gap is at Γ. It passes over one filled level for every 20 anions, and up to as many empty ones that are spread over fewer than ten atoms. Our DFT code is version 0.2.0, and VASP is version 6.6.1, in our patched build r10. PET-MAD gives forces in two ways, as the gradient of its energy and by a quicker direct prediction, which needn't agree with it. This cell was quenched with the gradient, and the glasses in the method's own check against measurements with the direct forces. The optical permittivity is from r²SCAN in VASP.", "check_against_measurements": {"summary": "Barriers for holes were compared with 18 photoemission values from three groups, mostly of simple oxides on GaN. A change of insulator within one group's values was 0.63 eV off, against 1.03 eV for predicting no change, but among the metal oxides alone it was hardly better than predicting no change. Barriers for electrons failed the same check (1.6 eV off, no better than no change), and oxynitrides, the interface's own dipole and the other properties are unchecked.", "properties": {"barrier for holes": {"bar": "missed, with an error in a change of 0.63 eV, where 0.5 was allowed and predicting no change gives 1.03", "least_change_taken_as_resolved": "0.65 eV"}}, "failed": {"barrier for electrons": "an error in a change of 1.63 eV, against a bar of 0.50 and 1.60 for predicting no change"}}, "known_limit": "Against 12 measured cases on GaN and SiC, ten of this method's conduction edges were within about 0.8 eV, as often high as low. MgO's was about 3 eV too low, and that of an oxide of Al and Ti 1.5 eV too high. So a change in the barrier for electrons between insulators was no better than predicting none.", "caveats": ["By our own rule, a cell is partly crystallised if its cations' strongest Bragg peak is over half a perfect crystal's. Glassy ones have 0.15 to 0.4 of it, and some lie between.", "The hybrid's gaps of these glasses can miss those of real films by about 2 eV either way. Silica's is 9.9 eV against a measured 8.9 (Afanas'ev and Stesmans, 2000), and MgO's barriers on GaN are 2.3 eV for holes and 0.1 for electrons, against a measured 1.2 and 2.8 (Supardan and colleagues, 2019)."], "quench_ps": 13.8, "partly_crystallised": false, "density_g_cm3": 4.382, "optical_permittivity_zz": 3.396, "gap_ev": {"r2scan": 3.202, "hse06": 4.158, "dielectric_dependent_pbe0": 5.269, "dielectric_dependent_pbe0_with_vibrations": 4.95}, "cations": {"Nb": {"anions_around": 5.0, "median_bond_angstrom": 1.931}, "Sr": {"anions_around": 5.656, "median_bond_angstrom": 2.512}}, "largest_force_left_ev_angstrom": 0.042, "structure_from_learned_potential": {"lattice_angstrom": [[11.83, 0.0, 0.0], [0.0, 11.83, 0.0], [0.0, 0.0, 11.83]], "sites_fractional": [["Sr", 0.1562, 0.8665, 0.7507], ["Nb", 0.3437, 0.6389, 0.7431], ["Sr", 0.4308, 0.628, 0.0105], ["O", 0.086, 0.9658, 0.1747], ["Sr", 0.801, 0.1648, 0.0384], ["Sr", 0.557, 0.7725, 0.5829], ["O", 0.0891, 0.9891, 0.9076], ["O", 0.3397, 0.2326, 0.0852], ["Sr", 0.4348, 0.5475, 0.4175], ["Sr", 0.4144, 0.1078, 0.2186], ["Sr", 0.3519, 0.1673, 0.8964], ["Sr", 0.9525, 0.8954, 0.5151], ["O", 0.7873, 0.9537, 0.9903], ["O", 0.6315, 0.9019, 0.7149], ["Sr", 0.2137, 0.8897, 0.0278], ["Sr", 0.2565, 0.0694, 0.602], ["O", 0.3358, 0.0053, 0.7807], ["Nb", 0.0478, 0.1317, 0.8604], ["O", 0.5614, 0.025, 0.9465], ["O", 0.943, 0.834, 0.7083], ["O", 0.0948, 0.7359, 0.0469], ["O", 0.7036, 0.3076, 0.4451], ["Nb", 0.9825, 0.5667, 0.3844], ["Sr", 0.2004, 0.9467, 0.3545], ["O", 0.3187, 0.7515, 0.368], ["Sr", 0.0127, 0.2086, 0.5242], ["Nb", 0.4392, 0.8032, 0.2823], ["O", 0.5997, 0.1214, 0.532], ["O", 0.9492, 0.6226, 0.5276], ["Sr", 0.1767, 0.6454, 0.2091], ["O", 0.4107, 0.3675, 0.3355], ["Nb", 0.6459, 0.9371, 0.0612], ["Sr", 0.9274, 0.8221, 0.1226], ["O", 0.8906, 0.1614, 0.8521], ["Sr", 0.7601, 0.4994, 0.5345], ["O", 0.8202, 0.3748, 0.0791], ["O", 0.994, 0.711, 0.3036], ["Sr", 0.8129, 0.966, 0.7762], ["O", 0.3337, 0.5041, 0.8422], ["O", 0.8296, 0.0835, 0.5461], ["O", 0.3429, 0.0785, 0.405], ["O", 0.0081, 0.1598, 0.055], ["Sr", 0.8413, 0.3362, 0.2929], ["Sr", 0.4447, 0.394, 0.1343], ["O", 0.9628, 0.5002, 0.9161], ["O", 0.5035, 0.6532, 0.7836], ["O", 0.854, 0.1314, 0.233], ["O", 0.7598, 0.5392, 0.7419], ["O", 0.8615, 0.3137, 0.6112], ["Sr", 0.4356, 0.2421, 0.4913], ["O", 0.6141, 0.6183, 0.46], ["Sr", 0.1614, 0.5844, 0.9356], ["Sr", 0.947, 0.6393, 0.7309], ["O", 0.0195, 0.0492, 0.3762], ["O", 0.2806, 0.5095, 0.0986], ["O", 0.164, 0.6394, 0.7307], ["O", 0.3647, 0.902, 0.182], ["O", 0.1035, 0.2272, 0.2525], ["O", 0.0266, 0.4898, 0.16], ["Nb", 0.734, 0.2117, 0.57], ["Sr", 0.195, 0.6948, 0.5308], ["O", 0.7281, 0.8681, 0.1978], ["O", 0.5756, 0.7982, 0.017], ["Sr", 0.6989, 0.0195, 0.3424], ["Sr", 0.543, 0.0895, 0.7276], ["Nb", 0.0141, 0.1034, 0.2186], ["Sr", 0.1546, 0.3194, 0.0754], ["O", 0.8321, 0.5364, 0.3247], ["Sr", 0.2402, 0.3738, 0.7049], ["O", 0.1466, 0.8938, 0.5423], ["O", 0.567, 0.4841, 0.9752], ["O", 0.3522, 0.5388, 0.6106], ["Sr", 0.8313, 0.358, 0.8011], ["O", 0.6726, 0.2489, 0.7178], ["O", 0.3552, 0.7724, 0.6503], ["Sr", 0.697, 0.6772, 0.271], ["O", 0.3041, 0.7413, 0.888], ["O", 0.1508, 0.5583, 0.387], ["O", 0.4109, 0.2606, 0.7231], ["Sr", 0.4701, 0.8643, 0.841], ["O", 0.1547, 0.2528, 0.8756], ["Nb", 0.9045, 0.5063, 0.0638], ["O", 0.6097, 0.0612, 0.167], ["O", 0.4869, 0.6661, 0.2214], ["Sr", 0.681, 0.638, 0.9025], ["O", 0.5515, 0.8597, 0.3737], ["O", 0.0707, 0.1033, 0.7062], ["Sr", 0.5261, 0.4268, 0.7835], ["O", 0.8167, 0.6369, 0.075], ["O", 0.2125, 0.2655, 0.5408], ["Sr", 0.199, 0.3616, 0.3677], ["O", 0.9908, 0.4013, 0.4086]]}, "structure_after_r2scan": {"lattice_angstrom": [[11.689, 0.056, -0.091], [0.056, 11.905, -0.404], [-0.091, -0.404, 11.94]], "sites_fractional": [["Sr", 0.193, 0.8753, 0.741], ["Nb", 0.3478, 0.6274, 0.733], ["Sr", 0.4226, 0.6325, 0.0011], ["O", 0.0699, 0.9611, 0.1728], ["Sr", 0.798, 0.1565, 0.029], ["Sr", 0.537, 0.7939, 0.5699], ["O", 0.1484, 0.0201, 0.8939], ["O", 0.3572, 0.2399, 0.0592], ["Sr", 0.4163, 0.5529, 0.4307], ["Sr", 0.3956, 0.1212, 0.2098], ["Sr", 0.3249, 0.1548, 0.8796], ["Sr", 0.9645, 0.9659, 0.5746], ["O", 0.8147, 0.9243, 0.0249], ["O", 0.6392, 0.8986, 0.7115], ["Sr", 0.2007, 0.883, 0.0291], ["Sr", 0.2684, 0.0906, 0.5959], ["O", 0.3709, 0.9942, 0.7533], ["Nb", 0.0442, 0.1358, 0.8601], ["O", 0.6244, 0.014, 0.9482], ["O", 0.9651, 0.841, 0.7222], ["O", 0.0973, 0.7256, 0.0613], ["O", 0.6655, 0.3297, 0.4637], ["Nb", 0.9808, 0.5438, 0.3783], ["Sr", 0.1996, 0.9577, 0.3537], ["O", 0.3051, 0.7559, 0.3615], ["Sr", 0.0079, 0.2337, 0.5226], ["Nb", 0.4257, 0.803, 0.2779], ["O", 0.5959, 0.1262, 0.5371], ["O", 0.9515, 0.5952, 0.5268], ["Sr", 0.1786, 0.63, 0.2159], ["O", 0.406, 0.3711, 0.3273], ["Nb", 0.6625, 0.9271, 0.0819], ["Sr", 0.9282, 0.804, 0.1536], ["O", 0.8801, 0.1364, 0.8398], ["Sr", 0.7469, 0.5175, 0.5453], ["O", 0.8085, 0.3653, 0.0892], ["O", 0.9993, 0.6904, 0.3178], ["Sr", 0.8052, 0.9353, 0.8215], ["O", 0.3308, 0.5102, 0.842], ["O", 0.8241, 0.117, 0.5085], ["O", 0.3462, 0.0931, 0.4012], ["O", 0.0108, 0.1601, 0.0299], ["Sr", 0.8036, 0.3269, 0.3], ["Sr", 0.4489, 0.4048, 0.1275], ["O", 0.9641, 0.4814, 0.9416], ["O", 0.5013, 0.6589, 0.791], ["O", 0.8663, 0.1457, 0.2176], ["O", 0.7775, 0.5481, 0.7536], ["O", 0.8518, 0.3321, 0.6106], ["Sr", 0.4402, 0.2612, 0.492], ["O", 0.6023, 0.6309, 0.4602], ["Sr", 0.1553, 0.5844, 0.9286], ["Sr", 0.9563, 0.645, 0.7239], ["O", 0.0393, 0.0907, 0.3664], ["O", 0.2752, 0.5081, 0.0826], ["O", 0.1692, 0.6178, 0.7155], ["O", 0.3516, 0.9009, 0.1821], ["O", 0.158, 0.1983, 0.2104], ["O", 0.0243, 0.4791, 0.1804], ["Nb", 0.7224, 0.2315, 0.5691], ["Sr", 0.1603, 0.7071, 0.5187], ["O", 0.7299, 0.8628, 0.2199], ["O", 0.5784, 0.7989, 0.0273], ["Sr", 0.6803, 0.0162, 0.3608], ["Sr", 0.5562, 0.0901, 0.7291], ["Nb", 0.0254, 0.1098, 0.2103], ["Sr", 0.1614, 0.3269, 0.0638], ["O", 0.8218, 0.5259, 0.3261], ["Sr", 0.2311, 0.3794, 0.7053], ["O", 0.1531, 0.9124, 0.538], ["O", 0.5653, 0.4877, 0.9734], ["O", 0.3888, 0.5023, 0.6251], ["Sr", 0.8349, 0.3629, 0.8051], ["O", 0.6676, 0.2652, 0.7203], ["O", 0.3441, 0.7362, 0.62], ["Sr", 0.6863, 0.6721, 0.2785], ["O", 0.2995, 0.7521, 0.875], ["O", 0.155, 0.5395, 0.3914], ["O", 0.3959, 0.2473, 0.7217], ["Sr", 0.4905, 0.8639, 0.8492], ["O", 0.1323, 0.2689, 0.862], ["Nb", 0.8993, 0.4918, 0.0837], ["O", 0.6008, 0.0496, 0.1787], ["O", 0.4749, 0.6652, 0.2134], ["Sr", 0.6847, 0.6306, 0.9158], ["O", 0.5378, 0.8613, 0.3738], ["O", 0.0666, 0.1063, 0.6976], ["Sr", 0.5144, 0.4141, 0.7851], ["O", 0.8136, 0.6248, 0.0928], ["O", 0.2094, 0.2754, 0.5374], ["Sr", 0.1984, 0.3409, 0.3582], ["O", 0.985, 0.3775, 0.3844]]}, "run_times": ["r²SCAN and HSE06 on the channel's crystal in our DFT code (8 atoms): 8 s on 16 vCPUs (Intel Xeon).", "melt and quench of the insulator on the channel with PET-MAD, 10 runs (272 atoms): 1,213 to 1,842 s each on 16 vCPUs (AMD EPYC).", "r²SCAN relaxation of the stack in our DFT code, 10 runs (368 atoms): 256 to 598 s each on 16 vCPUs (AMD EPYC, Intel Xeon).", "melt, quench and vibrations of the glass with PET-MAD, on its energy's gradient, 6 runs (92 atoms): 2,412 to 2,816 s each on 4 vCPUs (AMD EPYC).", "r²SCAN relaxation of the glass in our DFT code, 6 runs (92 atoms): 139 to 816 s each on 16 vCPUs (AMD EPYC, Intel Xeon).", "levels of the glass in our DFT code, once with HSE06 and twice with dielectric-dependent PBE0, 6 runs (92 atoms): 208 to 724 s each on 16 vCPUs (AMD EPYC, Intel Xeon)."]}